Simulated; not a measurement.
{"formula": "La2O3", "space_group": "Ia-3", "property": "relaxed structure and ground state", "method": {"name": "vdW-DF2", "program": "VASP 6.6.1", "in_general": "The crystal is relaxed with density functional theory in VASP, a plane-wave PAW code, using vdW-DF2, a nonlocal van der Waals functional, with spin. DFT starts from a learned potential's guess (PET-MAD or PET-OMat) where that lies near the starting structure, and from the starting structure too where the guess goes far. A few collinear magnetic orders are tried wherever a moment survives, and the relaxation keeps the starting symmetry unless such an order lowers it. All this is at 0 K, for perfectly ordered crystals, without zero-point energy, spin–orbit coupling or a Hubbard U. VASP gives the energies, forces and stresses, and our own optimiser moves the atoms and the cell, with the stress corrected for the finite cutoff."}, "values": {"volume_Å3_per_atom": 19.56, "density_g_per_cm3": 5.53, "formation_energy_eV_per_atom": -3.8, "band_gap_eV": 3.25, "least_direct_gap_eV": 3.4, "magnetic_order": "none"}, "structure": {"cell": {"a": 11.61}, "sites": [["La", "8a", 0, 0, 0], ["La", "24d", 0.2784, 0, 0.25], ["O", "48e", 0.1008, 0.1398, 0.629]], "relaxed_in": "vdW-DF2", "starting_structure": "a calculated one from the Materials Project", "before_relaxation": {"space_group": "Ia-3", "cell": {"a": 11.36}, "sites": [["La", "8a", 0, 0, 0], ["La", "24d", 0.2785, 0, 0.25], ["O", "48e", 0.1021, 0.1395, 0.6283]]}}, "measured": ["Measured at an unlisted temperature: a = 11.420 Å (Bommer, Zeitschrift für anorganische und allgemeine Chemie 241, 273, 1939; COD 1537842). Cells that old were often given in kX units, and so may be 0.2% too short. The relaxed volume is 5.1% larger. Only the cell is compared, since that entry's coordinates are uncertain."], "notes_on_the_results": {"notes": ["Relaxed La₂O₃: space group Ia-3, 40 atoms in the primitive cell, 19.56 Å³ per atom, 5.53 g/cm³", "Neighbours: La1 has 6 O at 2.50 Å [LaO₆ octahedron, angles 79 to 101°]. La2 has 6 O (2 at 2.45, 2 at 2.48 and 2 at 2.56 Å). O has 4 La at 2.45 to 2.56 Å. The shortest La–La distance is 3.88 Å.", "Formation energy: −3.800 eV per atom, from double hcp La (space group P6_3/mmc) and O₂ molecules.", "Magnetism: no moments survive from a start with parallel spins.", "Band gap (vdW-DF2): 3.25 eV, indirect, from H to Γ. The least direct gap is 3.40 eV, at Γ."]}, "run_times": {"this_calculation": ["The learned potential PET-MAD, first guess at the structure, which DFT may not use (40 atoms): 15 s on 4 vCPUs (AMD EPYC).", "VASP, vdW-DF2 single point, 2 runs (40 atoms): 5.6 min (3×3×3 k-mesh) and 9.5 min (2×2×2 k-mesh, spin-polarised, light settings) on 32 vCPUs (AMD EPYC).", "The learned potential PET-OMat, finite-difference Hessian to precondition DFT's relaxation (40 atoms): 14 s on 4 vCPUs (AMD EPYC).", "VASP, vdW-DF2 relaxation (40 atoms, 2×2×2 k-mesh, 3 steps): 10 min on 32 vCPUs (AMD EPYC).", "VASP, vdW-DF2 single point with band energies (40 atoms, 3×3×3 k-mesh, bands at 13 k-points): 21 min on 32 vCPUs (AMD EPYC).", "Together these used 25 vCPU-hours."]}}